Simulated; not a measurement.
{"material": "Hf0.5Zr0.5O2 with La on 3.12% of the cation sites and F on 1.56% of the anion sites, stress-free", "series": ["Hf0.5Zr0.5O2 with 1 X on cation sites and 1 F on anion sites, in a cell of 32 formula units, stress-free: the element X changes", "Fluorite oxides with 1 La on cation sites and 1 F on anion sites, in a cell of 32 formula units, stress-free: the host changes", "Hf0.5Zr0.5O2 with 1 La on cation sites and 1 X on anion sites, in a cell of 32 formula units, stress-free: the element X changes", "Hf0.5Zr0.5O2 with n La on cation sites and n F on anion sites, in a cell of 32 formula units, stress-free: the number n changes"], "method": "Plane-wave PAW DFT in our DFT code, with static nuclei, in a neutral periodic cell of 32 formula units, Zr16Hf15LaO63F. Structures were searched with the learned potential PET-MAD, which also proposed the steps, and relaxed on r²SCAN+rVV10's forces at the k-point (¼, ¼, ¼). Values in r²SCAN, PBEsol and LDA are each relaxed again in that functional, on its own lattice, and HSE06's are single points on the r²SCAN+rVV10 structures. Energies, gaps and charges are taken on four k-points that include Γ, after a search for lower electronic states, which also tries spin in the main method, and in the others if the gap is narrow. A gap is between the last filled and the first empty level there, a defect's included. The smooth cutoff is centred at 570 eV, or 510 eV in HSE06. The cell's edges are free and its angles held, but for the monoclinic phase's own. The polar phase's long axis is a, its polar and spacer layers alternate along b, and its polar axis is c. Space groups are those of the pure oxides. Each phase was tested for a plateau by relaxing its atoms further, towards 0.001 eV/Å, and then its cell if they moved, and any fall of over 0.5 meV per formula unit was kept. The cations are in one fixed quasi-random arrangement. Coordinations are Hoppe's effective ones, with their weighted bond lengths. PET-MAD tried each compensating vacancy or guest anion on each site in turn, separately in each stress-free phase. The search for the tetragonal phase leans against forms in which Hf and Zr lose their eighth bond, and of two searches for a sevenfold phase, one that keeps it whole is preferred to one that half collapses. Two cells' levels are lined up by the mean electrostatic potential at their O atoms. There is no vibrational, surface or interface energy.", "known_errors": ["The checks against measurements give mean differences, for r²SCAN+rVV10 unless another method is named. Our marks were set beforehand. A value's is in brackets, and changes between compositions or stresses have to be within 50% of their size, with 80% going the right way.", "The polar phase's lattice constants, against measured ones of HfO2 with Ce, Y or Zr and of ZrO2: 0.6% off on 16 values (mark 1%). This met our marks.", "The HSE06 gap, against a film of Hf0.5Zr0.5O2: 6% too high on 1 value (mark 10%). This met our marks.", "The tetragonal phase's energy over the monoclinic's at 0 K, against the heats of that change in hot HfO2 and ZrO2: 28% too high on 2 values (mark 30%); the change is 98% off. This missed our marks.", "Whether the dopants with which one lab found a high remanent polarisation (Y, La, Sr, Ba, Nd, Sm and Er) favour polar over monoclinic HfO2, at 6.25%, more than those with a low one (Al, Ga, In, Mg, Co and Ni): 42 of 42 pairs go the right way. This met our marks. The order within either group wasn't tested.", "Which way HfO2's phases move with more Y, Sr, Ba, Mg or Ce, against experiment: 5 of 6 go the right way. This met our marks. The wrong one is Mg's.", "Other dopants weren't checked, nor the effects of vacancies or strain.", "VASP's r²SCAN+rVV10 differs by 6% on 23 energies (of 36 meV per formula unit on average).", "In undoped crystals, on 33 energies (of 47 meV per formula unit on average), the differences from the RPA are 6% for r²SCAN+rVV10, 33% for r²SCAN, 13% for PBEsol, 35% for LDA and 50% for HSE06.", "A doped cell's stress-free phases are searched twice, the second time harder. So a lower form may remain.", "Another quasi-random arrangement of the dopants changed 84 energies between phases by 24% on average, and 28 meV per formula unit at most."], "doubts": ["Some of these results are doubtful; see the notes after them."], "energy_over_the_polar_phase_meV_per_formula_unit": {"monoclinic (P2₁/c)": {"r²SCAN+rVV10": -31.0, "r²SCAN": -47.4, "PBEsol": -48.5, "LDA": -35.8, "HSE06": -57.3, "methods_agree_on_the_sign": "yes"}, "antipolar orthorhombic (Pbca)": {"r²SCAN+rVV10": -15.6, "r²SCAN": -11.8, "PBEsol": -13.3, "LDA": -14.9, "HSE06": -9.7, "methods_agree_on_the_sign": "yes"}, "tetragonal (P4₂/nmc)": {"r²SCAN+rVV10": 49.6, "r²SCAN": 51.4, "PBEsol": 45.8, "LDA": 35.0, "HSE06": 50.2, "methods_agree_on_the_sign": "yes"}, "non-polar orthorhombic (Pbcn)": {"r²SCAN+rVV10": 81.9, "r²SCAN": 41.6, "PBEsol": 79.3, "HSE06": 16.4, "methods_agree_on_the_sign": "yes among these, but there is no value in LDA"}}, "lowest_of_these": {"r²SCAN+rVV10": "monoclinic", "r²SCAN": "monoclinic", "PBEsol": "monoclinic", "LDA": "monoclinic", "HSE06": "monoclinic"}, "changes": {"from": "Hf0.5Zr0.5O2, stress-free", "the monoclinic (P2₁/c) phase's energy over the polar phase's, in meV per formula unit": {"r²SCAN+rVV10": 7.9, "r²SCAN": 8.3, "PBEsol": 7.9, "LDA": 8.4, "HSE06": 8.3, "methods_agree_on_the_sign": "yes"}, "the antipolar orthorhombic (Pbca) phase's energy over the polar phase's, in meV per formula unit": {"r²SCAN+rVV10": 1.2, "r²SCAN": 1.2, "PBEsol": 0.7, "LDA": 1.0, "HSE06": 0.8, "methods_agree_on_the_sign": "too close to tell"}, "the tetragonal (P4₂/nmc) phase's energy over the polar phase's, in meV per formula unit": {"r²SCAN+rVV10": -4.3, "r²SCAN": -5.0, "PBEsol": -4.7, "LDA": -4.2, "HSE06": -4.0, "methods_agree_on_the_sign": "yes"}, "the non-polar orthorhombic (Pbcn) phase's energy over the polar phase's, in meV per formula unit": {"r²SCAN+rVV10": -6.4, "r²SCAN": -4.9, "PBEsol": -6.2, "HSE06": -3.1, "methods_agree_on_the_sign": "yes among these, but there is no value in LDA"}, "the polar phase's gap, in eV": {"r²SCAN+rVV10": -0.03, "r²SCAN": -0.03, "PBEsol": -0.03, "LDA": -0.03, "HSE06": -0.03, "methods_agree_on_the_sign": "too close to tell"}, "the polar phase's last filled and first empty levels, in eV": {"HSE06": [-0.01, -0.04]}}, "phases": {"polar orthorhombic (Pca2₁)": {"search": "PET-MAD relaxed 91 starts, of which 91 kept this phase, and r²SCAN+rVV10 refined 13.", "r²SCAN+rVV10": {"a_b_c_A": [5.267, 5.063, 5.088], "volume_per_cation_site_A3": 33.92, "by_element": {"La": {"coordination": 7.0, "bond_A": 2.358, "bader_charge_e": 2.17}, "Hf": {"coordination": 6.8, "bond_A": 2.135, "bader_charge_e": 2.73}, "Zr": {"coordination": 6.7, "bond_A": 2.146, "bader_charge_e": 2.69}, "O": {"coordination": 3.4, "bond_A": 2.142, "bader_charge_e": -1.35}, "F": {"coordination": 2.9, "bond_A": 2.192, "bader_charge_e": -0.81}}, "mean_anion_shifts_from_fluorite_A": {"tetragonal_along_a": 0.354, "polar_along_c": 0.283, "antipolar_along_c": 0.281}, "rms_shift_from_the_pure_phase_A": 0.08}, "r²SCAN": {"a_b_c_A": [5.285, 5.074, 5.104]}, "PBEsol": {"a_b_c_A": [5.259, 5.057, 5.081]}, "LDA": {"a_b_c_A": [5.212, 5.02, 5.038]}, "gap_eV": {"r²SCAN+rVV10": 4.55, "r²SCAN": 4.55, "PBEsol": 4.0, "LDA": 4.02, "HSE06": 5.69}, "lowest_sites_found": [{"what": "F", "bonded_sites": ["Hf", "La", "Zr"], "nearest_dopant_A": 2.0}]}, "monoclinic (P2₁/c)": {"search": "PET-MAD relaxed 91 starts, of which 91 kept this phase, and r²SCAN+rVV10 refined 14.", "r²SCAN+rVV10": {"a_b_c_A": [5.288, 5.134, 5.225], "angles_deg": [90.0, 90.0, 98.9], "volume_per_cation_site_A3": 35.03, "by_element": {"La": {"coordination": 6.8, "bond_A": 2.344, "bader_charge_e": 2.16}, "Hf": {"coordination": 6.7, "bond_A": 2.129, "bader_charge_e": 2.72}, "Zr": {"coordination": 6.7, "bond_A": 2.143, "bader_charge_e": 2.68}, "O": {"coordination": 3.4, "bond_A": 2.14, "bader_charge_e": -1.35}, "F": {"coordination": 2.7, "bond_A": 2.197, "bader_charge_e": -0.8}}}, "r²SCAN": {"a_b_c_A": [5.33, 5.159, 5.22], "angles_deg": [90.0, 90.0, 99.2]}, "PBEsol": {"a_b_c_A": [5.299, 5.137, 5.21], "angles_deg": [90.0, 90.0, 99.4]}, "LDA": {"a_b_c_A": [5.241, 5.092, 5.177], "angles_deg": [90.0, 90.0, 99.3]}, "gap_eV": {"r²SCAN+rVV10": 4.32, "r²SCAN": 4.32, "PBEsol": 3.75, "LDA": 3.75, "HSE06": 5.42}, "last_filled_and_first_empty_levels'_shifts_from_the_polar_phase_eV": {"HSE06": [0.02, -0.25]}, "lowest_sites_found": [{"what": "F", "bonded_sites": ["Hf", "La", "Zr"], "nearest_dopant_A": 2.0}]}, "antipolar orthorhombic (Pbca)": {"search": "PET-MAD relaxed 91 starts, of which 91 kept this phase, and r²SCAN+rVV10 refined 14.", "r²SCAN+rVV10": {"a_b_c_A": [5.253, 5.038, 5.09], "volume_per_cation_site_A3": 33.68, "by_element": {"La": {"coordination": 6.9, "bond_A": 2.361, "bader_charge_e": 2.16}, "Hf": {"coordination": 6.8, "bond_A": 2.138, "bader_charge_e": 2.73}, "Zr": {"coordination": 6.8, "bond_A": 2.149, "bader_charge_e": 2.69}, "O": {"coordination": 3.4, "bond_A": 2.144, "bader_charge_e": -1.35}, "F": {"coordination": 2.6, "bond_A": 2.221, "bader_charge_e": -0.81}}}, "r²SCAN": {"a_b_c_A": [5.263, 5.052, 5.105]}, "PBEsol": {"a_b_c_A": [5.246, 5.032, 5.083]}, "LDA": {"a_b_c_A": [5.206, 4.993, 5.04]}, "gap_eV": {"r²SCAN+rVV10": 4.39, "r²SCAN": 4.39, "PBEsol": 3.86, "LDA": 3.85, "HSE06": 5.53}, "last_filled_and_first_empty_levels'_shifts_from_the_polar_phase_eV": {"HSE06": [-0.03, -0.18]}, "lowest_sites_found": [{"what": "F", "bonded_sites": ["La", "Zr", "Zr"], "nearest_dopant_A": 2.1}]}, "tetragonal (P4₂/nmc)": {"search": "PET-MAD relaxed 91 starts, of which 91 kept this phase, and r²SCAN+rVV10 refined 18.", "r²SCAN+rVV10": {"a_b_c_A": [5.209, 5.087, 5.092], "volume_per_cation_site_A3": 33.73, "by_element": {"La": {"coordination": 7.8, "bond_A": 2.404, "bader_charge_e": 2.15}, "Hf": {"coordination": 6.6, "bond_A": 2.137, "bader_charge_e": 2.74}, "Zr": {"coordination": 6.6, "bond_A": 2.15, "bader_charge_e": 2.7}, "O": {"coordination": 3.3, "bond_A": 2.149, "bader_charge_e": -1.36}, "F": {"coordination": 2.8, "bond_A": 2.204, "bader_charge_e": -0.81}}, "rms_shift_from_the_pure_phase_A": 0.12, "share_of_Hf_and_Zr_with_eight_bonds_of_those_that_vacancies_allow": 0.94}, "r²SCAN": {"a_b_c_A": [5.236, 5.101, 5.106]}, "PBEsol": {"a_b_c_A": [5.193, 5.079, 5.084]}, "LDA": {"a_b_c_A": [5.124, 5.038, 5.044]}, "gap_eV": {"r²SCAN+rVV10": 4.75, "r²SCAN": 4.79, "PBEsol": 4.18, "LDA": 4.12, "HSE06": 5.9}, "last_filled_and_first_empty_levels'_shifts_from_the_polar_phase_eV": {"HSE06": [-0.13, 0.08]}, "lowest_sites_found": [{"what": "F", "bonded_sites": ["Hf", "Hf", "Hf", "Zr"], "nearest_dopant_A": 4.3}]}, "non-polar orthorhombic (Pbcn)": {"search": "PET-MAD relaxed 91 starts, of which 91 kept this phase, and r²SCAN+rVV10 refined 18.", "r²SCAN+rVV10": {"a_b_c_A": [5.688, 4.986, 5.213], "volume_per_cation_site_A3": 36.96, "by_element": {"La": {"coordination": 6.2, "bond_A": 2.366, "bader_charge_e": 2.19}, "Hf": {"coordination": 5.8, "bond_A": 2.082, "bader_charge_e": 2.74}, "Zr": {"coordination": 5.7, "bond_A": 2.096, "bader_charge_e": 2.7}, "O": {"coordination": 2.9, "bond_A": 2.091, "bader_charge_e": -1.36}, "F": {"coordination": 2.6, "bond_A": 2.235, "bader_charge_e": -0.82}}}, "r²SCAN": {"a_b_c_A": [5.741, 4.977, 5.241]}, "PBEsol": {"a_b_c_A": [5.693, 4.977, 5.208]}, "gap_eV": {"r²SCAN+rVV10": 5.03, "r²SCAN": 4.97, "PBEsol": 4.46, "HSE06": 6.17}, "last_filled_and_first_empty_levels'_shifts_from_the_polar_phase_eV": {"HSE06": [-0.29, 0.19]}, "lowest_sites_found": [{"what": "F", "bonded_sites": ["Hf", "La", "Zr"], "nearest_dopant_A": 2.1}]}}, "r²SCAN+rVV10_structure_of_the_polar_phase": {"cell_A": [[10.535, 0.0, 0.0], [0.0, 10.127, 0.0], [0.0, 0.0, 10.175]], "fractional_positions": {"La": "0.0099 0.0075 0.0057", "Hf": "0.0168 0.0094 0.5005; 0.9842 0.2418 0.7495; 0.0186 0.5076 0.4974; 0.9842 0.7405 0.2539; 0.2657 0.2424 0.5012; 0.2691 0.7427 0.5004; 0.4836 0.2438 0.2502; 0.4841 0.2402 0.7505; 0.5137 0.5065 0.0004; 0.5158 0.5083 0.5001; 0.4838 0.7426 0.2502; 0.7335 0.0099 0.7482; 0.7630 0.2456 0.0011; 0.7663 0.2410 0.5009; 0.7569 0.7331 0.0007", "Zr": "0.9861 0.2468 0.2542; 0.0136 0.5093 0.9995; 0.9871 0.7325 0.7364; 0.2376 0.0094 0.2558; 0.2355 0.0094 0.7477; 0.2661 0.2417 0.9990; 0.2357 0.5108 0.2485; 0.2350 0.5063 0.7509; 0.2687 0.7408 0.9990; 0.5165 0.0085 0.0006; 0.5166 0.0105 0.4989; 0.4855 0.7417 0.7491; 0.7356 0.0120 0.2488; 0.7338 0.5090 0.2522; 0.7331 0.5053 0.7481; 0.7645 0.7435 0.5007", "O": "0.1400 0.1518 0.1346; 0.1169 0.1461 0.3798; 0.1320 0.1444 0.6236; 0.1258 0.1569 0.8686; 0.0656 0.4159 0.1830; 0.1827 0.4095 0.4299; 0.0653 0.4108 0.6787; 0.1852 0.4150 0.9348; 0.1330 0.6492 0.1246; 0.1178 0.6461 0.3760; 0.1354 0.6431 0.6217; 0.1128 0.6430 0.8717; 0.0746 0.9078 0.2081; 0.1887 0.9147 0.4443; 0.0632 0.9101 0.6849; 0.1943 0.9030 0.9213; 0.3866 0.1078 0.1261; 0.3682 0.1106 0.3771; 0.3848 0.1078 0.6248; 0.3688 0.1044 0.8750; 0.3195 0.3439 0.1803; 0.4321 0.3429 0.4298; 0.3152 0.3384 0.6807; 0.4332 0.3412 0.9271; 0.3862 0.6065 0.1255; 0.3673 0.6082 0.3751; 0.3843 0.6052 0.6239; 0.3669 0.6051 0.8748; 0.3213 0.8422 0.1789; 0.4341 0.8426 0.4271; 0.3193 0.8391 0.6783; 0.4414 0.8377 0.9308; 0.6317 0.1477 0.1250; 0.6173 0.1475 0.3751; 0.6343 0.1457 0.6253; 0.6137 0.1425 0.8748; 0.5662 0.4105 0.1787; 0.6826 0.4101 0.4316; 0.5640 0.4084 0.6788; 0.6805 0.4101 0.9296; 0.6324 0.6454 0.1268; 0.6145 0.6460 0.3768; 0.6339 0.6428 0.6262; 0.6142 0.6419 0.8775; 0.5716 0.9084 0.1803; 0.6850 0.9117 0.4295; 0.5681 0.9105 0.6787; 0.6939 0.9091 0.9290; 0.8734 0.1230 0.1357; 0.8678 0.1062 0.3797; 0.8842 0.1048 0.6253; 0.8555 0.1188 0.8683; 0.8182 0.3511 0.1761; 0.9309 0.3430 0.4310; 0.8166 0.3397 0.6778; 0.9343 0.3406 0.9298; 0.8821 0.6123 0.1226; 0.8672 0.6080 0.3738; 0.8840 0.6023 0.6198; 0.8619 0.6034 0.8722; 0.8272 0.8501 0.1666; 0.9340 0.8390 0.4341; 0.8172 0.8388 0.6829", "F": "0.9322 0.8150 0.9225"}}, "notes_on_the_results": {"doubts": ["In LDA, the Pbcn phase relaxed to a structure nearer to the polar phase. It ended 0.08 Å rms from the pure polar phase, with 0 atoms over 0.7 Å from its sites, and 3% of the way to another variant of it."]}, "run_times": ["one phase's search with PET-MAD, and its r²SCAN+rVV10 relaxations in our DFT code, 10 runs (96 atoms): 521 to 1,890 s each on 8 vCPUs (AMD EPYC, AMD EPYC 9755, Intel Xeon).", "tighter r²SCAN+rVV10 relaxations of the phases in our DFT code, 5 runs (96 atoms): 54 to 90 s each on 8 vCPUs (AMD EPYC 9755).", "r²SCAN+rVV10 single points in our DFT code, with a search for lower electronic states and Bader charges (96 atoms): 1,984 s on 8 vCPUs (AMD EPYC 9755).", "the phases, bands and saddle relaxed again in r²SCAN, in our DFT code, with steps from PET-MAD (96 atoms): 2,513 s on 8 vCPUs (AMD EPYC 9755).", "tighter r²SCAN relaxations of the phases in our DFT code (96 atoms): 370 s on 8 vCPUs (AMD EPYC 9755).", "r²SCAN single points in our DFT code, with a search for lower electronic states (96 atoms): 937 s on 8 vCPUs (AMD EPYC 9755).", "the phases, bands and saddle relaxed again in PBEsol, in our DFT code, with steps from PET-MAD (96 atoms): 1,124 s on 8 vCPUs (AMD EPYC 9755).", "tighter PBEsol relaxations of the phases in our DFT code (96 atoms): 309 s on 8 vCPUs (AMD EPYC 9755).", "PBEsol single points in our DFT code, with a search for lower electronic states (96 atoms): 201 s on 8 vCPUs (AMD EPYC 9755).", "the phases, bands and saddle relaxed again in LDA, in our DFT code, with steps from PET-MAD (96 atoms): 2,399 s on 8 vCPUs (AMD EPYC 9755).", "tighter LDA relaxations of the phases in our DFT code (96 atoms): 176 s on 8 vCPUs (AMD EPYC 9755).", "LDA single points in our DFT code, with a search for lower electronic states (96 atoms): 194 s on 8 vCPUs (AMD EPYC 9755).", "HSE06 single points in our DFT code, with a search for lower electronic states, 2 runs (96 atoms): 80 to 87 s each on one H100.", "r²SCAN+rVV10 single points in our DFT code, with a search for lower electronic states (96 atoms): 205 s on 8 vCPUs (AMD EPYC 9755)."]}